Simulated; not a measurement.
{"formula": "ScB2C2", "space_group": "Pbam", "property": "surface energy and work function", "of": {"face": "(0 1 0)", "terminations": ["Sc, with C at 1.06 Å beneath it as cut", "BC, with BC at 1.22 Å beneath it as cut"]}, "method": {"name": "r²SCAN on a slab", "program": "dft", "known_error": "In our r²SCAN tests, work functions were 0.2 eV too low on average and up to 0.7 (37 faces of 16 crystals), and five elements' mean surface energies within 21% of measurement; compounds' are untested."}, "notes": ["The surface stress is rough: in our test on one face of a metal, it went from 0.8 to 1.9 N/m with the mesh and the thickness.", "The slab's two sides differ, so its energy and stress are their means, and any pair of numbers is in the order of the terminations.", "The slab is bare and stoichiometric. A learned potential (PET-OMat) chose its cut and starting positions, from which r²SCAN relaxed it, with its middle held. A reconstruction may have been missed, and no other thickness was tried."], "structure": {"cell": {"a": 5.266, "b": 10.171, "c": 3.446}, "sites": [["Sc", "4g", 0.1384, 0.1484, 0], ["B", "4h", 0.0131, 0.6888, 0.5], ["B", "4h", 0.1439, 0.9646, 0.5], ["C", "4h", 0.1074, 0.5447, 0.5], ["C", "4h", 0.2026, 0.8091, 0.5]], "relaxed_in": "r²SCAN", "starting_structure": "a calculated one from the Materials Project", "slab": {"atoms": 20, "thickness_A": 10.2, "surface_cell": {"a": 3.45, "b": 5.27, "gamma": 90.0}}}, "values": {"mean_surface_energy_J_per_m2": 3.35, "work_function_eV": [2.64, 5.92], "mean_tensile_surface_stress_averaged_over_directions_N_per_m": -1.6, "outer_atoms_move_out_from_slab_middle_A": [{"Sc": -0.21}, {"C": -0.24, "B": -0.24}]}, "ground_state": {"method": "r²SCAN", "program": "dft", "energy_above_hull_meV_per_atom": 4, "magnetic_order": "none"}, "notes_on_the_results": {"notes": ["The cut breaks 22.0 Sc–B (2.52 to 2.55 Å), 22.0 Sc–C (2.52 to 2.53 Å) and 11.0 B–C (1.55 to 1.61 Å) bonds per nm², for the two new faces together.", "Another cut of this face gives 3.23 J/m², as the mean of its two sides."]}, "run_times": {"this_property": ["The learned potential PET-OMat, first guess at the structure, which DFT may not use (20 atoms): 8 s on 4 vCPUs (Intel Xeon).", "The learned potential PET-OMat, screening and relaxations of candidate slabs, 4 runs: from 84 s (at most 112 atoms, 1 face) to 7.2 min (at most 112 atoms, 14 faces) on 16 vCPUs (AMD EPYC), summing to 16 min.", "r²SCAN relaxation in a fixed cell, 5 runs (cell with vacuum): from 16 s (20 atoms, 77 k-points, 6 steps) to 69 s (60 atoms, 28 k-points, 7 steps) on 16 vCPUs (AMD EPYC), summing to 3.9 min.", "r²SCAN single point, 9 runs: from 18 s (20 atoms, 1,248 k-points) to 67 s (40 atoms, 96 k-points, cell with vacuum) on 16 vCPUs (AMD EPYC), summing to 6.0 min.", "Together these used 7.0 vCPU-hours.", "These runs were for 5 cuts of its faces together."]}}